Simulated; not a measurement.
{"formula": "PbCuO2Cl", "space_group": "Cmcm", "property": "Bader charges", "method": {"name": "r²SCAN+U (U = 3 eV on Cu), with Bader's analysis of the density", "program": "our DFT code", "known_error": "In our tests on over 100 crystals, our DFT code's and VASP's mean charges of an element differed by 0.01 e in the median, and by about 0.3 e at most, in perchlorates, where our DFT code's match a calculation with all the electrons."}, "notes": ["A Bader charge is not an oxidation state: in a salt it's usually smaller, and in an alloy it also counts how the atoms share the space.", "Our own script averages the atoms' charges, and gives any maximum of the density on a bond between two like atoms of a non-metal or metalloid to those atoms.", "The values leave out spin–orbit coupling.", "The remaining notes are on the crystal's structure and ground state.", "r²SCAN+U puts Cu's and Ag's filled d levels too high, so such a compound's gap is typically 0.8 to 1.5 eV too narrow, and can close."], "values": {"mean_charges_e": {"Pb": 1.47, "Cu": 1.25, "O": -1.0, "Cl": -0.71}, "mean_basin_volumes_Å3": {"Pb": 21.7, "Cu": 11.1, "O": 13.2, "Cl": 29.9}}, "structure": {"cell": {"a": 5.48, "b": 12.241, "c": 5.315}, "sites": [["Pb", "4c", 0, 0.1281, 0.25], ["Cu", "4c", 0, 0.4908, 0.25], ["O", "8e", 0.2716, 0, 0], ["Cl", "4c", 0, 0.7494, 0.25]], "relaxed_in": "r²SCAN+U (U = 3 eV on Cu)", "starting_structure": "a calculated one from the Alexandria database"}, "ground_state": {"method": "r²SCAN+U", "program": "our DFT code", "energy_above_hull_meV_per_atom": 65, "magnetic_order": "none"}, "run_times": {"this_property": ["Our DFT code, r²SCAN+U single point with Bader charges (10 atoms, 200 k-points): 35 s on 4 vCPUs (Intel Xeon)."]}}